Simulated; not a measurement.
{"formula": "HfNBr", "space_group": "Pmmn", "property": "orbital make-up of the electronic states", "method": {"name": "r²SCAN+rVV10, with Löwdin's projections of the states", "program": "our DFT code", "known_error": "In our tests on 61 crystals, our DFT code and VASP agreed within 0.05 eV on a centre and 1 point on a share nine times in ten, but another choice of orbitals often changes a share by 10 to 60% of itself, and typically moves a centre by 0.1 eV, or by 0.3 for an early metal's d and 0.7 for a metal's p."}, "notes": ["Our DFT code projects the states on free atoms' orbitals, made orthogonal by Löwdin's method, and our own script averages over energy, so counts and shares are approximate.", "A shell's centre is the mean energy of the middle 80% of its filled states, over all its element's atoms, and its marks are the means around their 10% and 90% points. Its count includes its share of the bonds, so a formally empty shell has one too.", "What a shell has below the lowest energy that is counted, as in the 2s bands of N, O and F, is left out, so its count can be short.", "Energies are from the valence-band top, and states are counted down to −12 eV. A shell may have gaps between its marks, so its centre is a mean and needn't be a level. Weight in a distant band can pull a mark far out, and the centre too.", "The shares of the highest filled and the lowest empty state are means over any states that are degenerate with them. Those within 0.3 eV can differ, since a flatter band nearby can outweigh that state.", "The rest of the states lies in shells that aren't named, such as most elements' outer s, or in no orbital, as between the atoms. Most metals' empty p shells aren't projected on, so their neighbours' counts and shares take in part of that weight.", "These states are calculated without spin–orbit coupling, which would split Br 4p and Hf 5d.", "The remaining notes are on the crystal's structure and ground state.", "A real form can lie above another if it is made at high pressure or temperature. DFT can also misrank two forms, as r²SCAN puts rutile above anatase, and hcp Co above bcc.", "The gap in r²SCAN+rVV10 is typically 20 to 30% too narrow, by our tests."], "structure": {"origin_choice": 2, "cell": {"a": 3.558, "b": 4.099, "c": 8.638}, "sites": [["Hf", "2a", 0.25, 0.25, 0.0998], ["N", "2b", 0.25, 0.75, 0.0354], ["Br", "2b", 0.25, 0.75, 0.6605]], "relaxed_in": "r²SCAN+rVV10", "starting_structure": "a measured one from the Crystallography Open Database"}, "values": {"filled_shells": {"Hf 5d": {"electrons_per_atom": 2.0, "centre_eV": -3.4, "lower_mark_eV": -4.8, "upper_mark_eV": -1.8}, "N 2p": {"electrons_per_atom": 4.2, "centre_eV": -2.83, "lower_mark_eV": -4.7, "upper_mark_eV": -1.0}, "Br 4p": {"electrons_per_atom": 5.3, "centre_eV": -2.57, "lower_mark_eV": -4.0, "upper_mark_eV": -1.4}}, "shares_within_0.3_eV_of_the_valence_band_top_percent": {"N 2p": 84, "Hf 5d": 8, "Br 4p": 4, "the rest": 4}, "shares_within_0.3_eV_of_the_conduction_band_bottom_percent": {"Hf 5d": 94, "N 2p": 4, "the rest": 1}, "shares_of_the_highest_filled_state_percent": {"N 2p": 86, "Hf 5d": 7, "Br 4p": 4, "the rest": 3}, "shares_of_the_lowest_empty_state_percent": {"Hf 5d": 99, "the rest": 1}}, "ground_state": {"method": "r²SCAN+rVV10", "program": "our DFT code", "energy_above_hull_meV_per_atom": 22, "magnetic_order": "none"}, "notes_on_the_results": {"notes": ["The remaining notes are on the crystal's structure and ground state.", "The crystal lies 22 meV per atom above another structure of this formula, one from the Materials Project in space group R-3m."]}, "run_times": {"this_property": ["Our DFT code, r²SCAN+rVV10 single point with density of states (6 atoms, 126 k-points, 1,568-point k-mesh for the density of states): 13 s on 16 vCPUs (AMD EPYC)."]}}